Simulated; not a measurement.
{"formula": "La(SH)S", "space_group": "P2_1/m", "property": "orbital make-up of the electronic states", "method": {"name": "r²SCAN, with Löwdin's projections of the states", "program": "our DFT code", "known_error": "In our tests on 61 crystals, our DFT code and VASP agreed within 0.05 eV on a centre and 1 point on a share nine times in ten, but another choice of orbitals often changes a share by 10 to 60% of itself, and typically moves a centre by 0.1 eV, or by 0.3 for an early metal's d and 0.7 for a metal's p."}, "notes": ["Our DFT code projects the states on free atoms' orbitals, made orthogonal by Löwdin's method, and our own script averages over energy, so counts and shares are approximate.", "A shell's centre is the mean energy of the middle 80% of its filled states, over all its element's atoms, and its marks are the means around their 10% and 90% points. Its count includes its share of the bonds, so a formally empty shell has one too.", "Energies are from the valence-band top, and states are counted down to −12 eV, or −17 for La 5d and S 3p. A shell may have gaps between its marks, so its centre is a mean and needn't be a level. Weight in a distant band can pull a mark far out, and the centre too.", "The shares of the highest filled and the lowest empty state are means over any states that are degenerate with them. Those within 0.3 eV can differ, since a flatter band nearby can outweigh that state.", "The rest of the states lies in shells that aren't named, such as most elements' outer s, or in no orbital, as between the atoms. Most metals' empty p shells aren't projected on, so their neighbours' counts and shares take in part of that weight.", "The d shell of La is wide enough to take in part of the neighbours' states, so its weight in the filled states can be too high.", "The f shell of La is empty in the free atom, so its count is mixed in from other states, and its weight in the filled states depends much on the projection.", "r²SCAN puts the empty f levels of La too low, so their share of the lowest empty states can be too high.", "The remaining notes are on the crystal's structure and ground state.", "The gap in r²SCAN is typically 20 to 30% too narrow, by our tests."], "structure": {"cell": {"a": 5.568, "b": 4.491, "c": 7.571, "beta": 108.72}, "sites": [["La", "2e", 0.1724, 0.25, 0.3165], ["H", "2e", 0.5123, 0.25, 0.9269], ["S", "2e", 0.7261, 0.25, 0.4329], ["S", "2e", 0.7584, 0.25, 0.9395]], "relaxed_in": "r²SCAN", "starting_structure": "a calculated one, made by putting other elements into a structure from the Materials Project or the Crystallography Open Database and relaxing it with the learned potential PET-OMat"}, "values": {"filled_shells": {"La 5d": {"electrons_per_atom": 1.7, "centre_eV": null, "lower_mark_eV": null, "upper_mark_eV": -0.9}, "La 4f": {"electrons_per_atom": 0.2, "centre_eV": -0.97, "lower_mark_eV": -3.6, "upper_mark_eV": -0.3}, "H 1s": {"electrons_per_atom": 0.5, "centre_eV": -4.74, "lower_mark_eV": -5.3, "upper_mark_eV": -3.4}, "S 3p": {"electrons_per_atom": 4.7, "centre_eV": -1.65, "lower_mark_eV": -4.3, "upper_mark_eV": -0.5}}, "shares_within_0.3_eV_of_the_valence_band_top_percent": {"S 3p": 88, "La 4f": 5, "La 5d": 4, "the rest": 2}, "shares_within_0.3_eV_of_the_conduction_band_bottom_percent": {"La 5d": 56, "La 4f": 17, "S 3p": 10, "H 1s": 8, "the rest": 10}, "shares_of_the_highest_filled_state_percent": {"S 3p": 88, "La 4f": 7, "La 5d": 2, "the rest": 3}, "shares_of_the_lowest_empty_state_percent": {"La 5d": 52, "S 3p": 13, "H 1s": 11, "La 4f": 10, "the rest": 14}}, "ground_state": {"method": "r²SCAN", "program": "our DFT code", "energy_above_hull_meV_per_atom": 6, "magnetic_order": "none"}, "notes_on_the_results": {"notes": ["Part of La 5d lies far down, among the s bands, which pull its lower mark down to −10.9 eV, and can pull its centre too, which comes out at −2.77 eV, so neither is given as a value."]}, "run_times": {"this_property": ["Our DFT code, r²SCAN single point with density of states (8 atoms, 120 k-points, 1,144-point k-mesh for the density of states): 16 s on 16 vCPUs (Intel Xeon)."]}}